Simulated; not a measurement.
{"formula": "Tl2CeSe2Cl2", "space_group": "I4/mmm", "property": "Bader charges", "method": {"name": "r²SCAN+rVV10, with Bader's analysis of the density", "program": "our DFT code", "known_error": "In our tests on over 100 crystals, our DFT code's and VASP's mean charges of an element differed by 0.01 e in the median, and by about 0.3 e at most, in perchlorates, where our DFT code's match a calculation with all the electrons."}, "notes": ["A Bader charge is not an oxidation state: in a salt it's usually smaller, and in an alloy it also counts how the atoms share the space.", "Our own script averages the atoms' charges, and gives any maximum of the density on a bond between two like atoms of a non-metal or metalloid to those atoms.", "The values leave out spin–orbit coupling.", "The remaining notes are on the crystal's structure and ground state.", "Without spin–orbit coupling, a narrow gap in r²SCAN+rVV10 of a compound of Sb, Te, Hg or Tl can be too wide as well as too narrow."], "values": {"mean_charges_e": {"Tl": 0.68, "Ce": 1.95, "Se": -0.96, "Cl": -0.69}, "mean_basin_volumes_Å3": {"Tl": 34.7, "Ce": 18.4, "Se": 33.7, "Cl": 36.7}}, "structure": {"cell": {"a": 5.563, "c": 15.539}, "sites": [["Tl", "4e", 0, 0, 0.3741], ["Ce", "2a", 0, 0, 0], ["Se", "4c", 0, 0.5, 0], ["Cl", "4e", 0, 0, 0.1713]], "relaxed_in": "r²SCAN+rVV10", "starting_structure": "a calculated one from the Alexandria database"}, "ground_state": {"method": "r²SCAN+rVV10", "program": "our DFT code", "energy_above_hull_meV_per_atom": 139, "magnetic_order": "none"}, "notes_on_the_results": {"notes": ["The basins leave out 5% of the cell, where the density is under 0.001 electrons per bohr³."]}, "run_times": {"this_property": ["Our DFT code, r²SCAN+rVV10 single point with Bader charges (7 atoms, 147 k-points): 40 s on 4 vCPUs (Intel Xeon)."]}}